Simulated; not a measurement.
{"formula": "NaNi4P3", "space_group": "P4/mmm", "property": "optical response and colour of a metal", "method": {"name": "r²SCAN", "program": "dft", "known_error": "In our tests on 21 metals, its reflectance near 633 nm missed the measured one by 4 percentage points in the median, but by 19 to 28 in copper, TiN and AuAl₂, and in an earlier test by 38 in VN."}, "notes": ["The spectrum is that of independent particles, without local fields or spin–orbit coupling. The free electrons' damping isn't calculated, but taken as 0.1 eV. The transitions between bands are smeared by 0.1 eV, and their lifetimes, which would smooth peaks and dips, are left out.", "A reflectance is a flat surface's at normal incidence, and the colour is that of its mirror reflection in daylight. They and ε are means over polarisations. The film is free-standing and has that mean ε, and the sunlight is AM1.5G. The sphere is far smaller than the wavelength, and a value for a range is a mean over photon energy. The dip is the lowest clear local minimum from 390 to 750 nm, and its place is only rough.", "The lowest plasmon is taken as the first energy at which ε₁ rises through zero with an ε₂ under 2, or under 5 if that zero is sharp. The strongest peak of energy loss can lie far higher. Over 8 eV ε₁ often grazes zero, so the plasmon can be many eV wide, and another zero could have counted. Its energy hasn't been tested against measurement."], "values": {"unscreened_plasma_energy_of_free_electrons_eV": 4.68, "least_unscreened_plasma_energy_over_polarisations_eV": 3.39, "polarisation_of_plasmon_and_onset": "across c", "lowest_plasmon_eV": 20.04, "interband_onset_eV": null, "reflectance_percent": {"450 nm": 40, "550 nm": 39, "633 nm": 55, "650 nm": 58}, "permittivity_at_633_nm": {"ε1": -4.8, "ε2": 8.5}, "dip_in_reflectance": {"wavelength_nm": 510, "reflectance_percent": 34}, "interband_ε2": {"0.5 eV": 55, "0.75 eV": 29, "1 eV": 30, "1.25 eV": 23, "1.5 eV": 16, "2 eV": 8.0, "3 eV": 9.0, "5 eV": 6.7}, "plasmonic_quality_−ε1/ε2_at_633_nm": 0.56, "colour_CIELAB": {"L*": 70, "a*": 13, "b*": 3, "C*": 13}, "sunlight_absorbed_by_an_opaque_piece_percent": 41, "daylight_through_a_10_nm_film_percent": 47, "width_of_hyperbolic_range_eV": 0.0, "absorption_of_a_small_sphere_in_water_um2_per_um3": {"400 to 700 nm": 24, "700 to 1350 nm": 6.3}, "mean_interband_ε2_from_800_to_2500_nm": 28}, "structure": {"cell": {"a": 3.784, "c": 7.146}, "sites": [["Na", "1a", 0, 0, 0], ["Ni", "4i", 0, 0.5, 0.3217], ["P", "1b", 0, 0, 0.5], ["P", "2h", 0.5, 0.5, 0.158]], "relaxed_in": "r²SCAN", "starting_structure": "a calculated one from the Alexandria database"}, "ground_state": {"method": "r²SCAN", "program": "dft", "energy_above_hull_meV_per_atom": 2, "magnetic_order": "none"}, "notes_on_the_results": {"notes": ["The free electrons' plasma energy is 4.68 eV (5.2 across c and 3.4 along c). The plasmon is given for light polarised across c, where the crystal conducts best. That polarisation's ε₁ first rises through zero at 2.21 eV, but with an ε₂ of 6.9 that is too damped to count as a plasmon. The lowest zero that is sharp, or has little loss, is the plasmon at 20.04 eV.", "Up to 8 eV, the mean ε₂ of the transitions between bands has a local peak of 10 at 2.7 eV. For light polarised across c, the ε₂ of the transitions between bands is already over 1 at 0.3 eV, the lowest energy that is looked at, so no onset is given. A clear window, in which it stays under 1 just above the plasmon, is looked for only where the plasmon lies under 5 eV.", "At 633 nm, depending on the polarisation, it reflects 54% across c and 57% along c, a contrast of 3 points.", "Between 0.5 and 5 eV, a small sphere of it in water absorbs with its most prominent peak at 2.09 eV, where its cross-section for each volume is 28 μm² per μm³ and ε is −1.9 + 6.8i for the polarisation that absorbs most. By 5 eV that cross-section has risen further, to 57. The sphere's plasmon needs ε₁ near −3.5 and a small ε₂.", "From 3.95 eV to 4.57 eV, ε₁ is negative for one polarisation and positive for another, and that is the widest of several such stretches. But to count as hyperbolic it has to be larger in size than ε₂ in both, and no such range is 0.05 eV wide. Within that stretch it comes nearest at 4.20 eV, where ε is −0.89 + 7.9i across c and 1.0 + 8.7i along c."]}, "run_times": {"this_property": ["r²SCAN single point with independent-particle optics (8 atoms, 576 k-points, 104 bands, k·p interpolation between the k-points): 85 s on 4 vCPUs (Intel Xeon)."]}}